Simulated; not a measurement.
{"formula": "C17H14CuN5S", "space_group": "P-1", "property": "refractive index and optical absorption", "method": {"name": "r²SCAN+rVV10 by independent particles, moved to HSE06's gap, without excitons, local fields, phonons or spin–orbit coupling", "program": "dft", "known_error": "In our tests on 54 crystals with direct gaps over 1.2 eV, it missed the refractive index measured below the gap by 3% on average, while Abbe numbers were about a quarter too high, and absorption near the edge was often only half the measured."}, "notes": ["Local fields would lower the index and the absorption most for light polarised perpendicular to its layers. In our tests on four layered semiconductors, that index less the one within the layers was 0.2 to 0.6 too high, so a large birefringence may be half the real one, and a small one many times too small or of the wrong sign.", "The onsets share the error of HSE06's gap. In our tests on 80 compounds of Cu or Ag, HSE06 missed the measured gap by 0.35 eV on average, and was usually too narrow.", "The remaining notes are on the crystal's structure and ground state.", "r²SCAN+rVV10 puts Cu's and Ag's filled d levels too high, so such a compound's gap is typically 0.6 to 1.1 eV too narrow, and can close."], "values": {"refractive_index_at_long_wavelengths": 1.83, "electronic_permittivity": 3.35, "refractive_index_at_589_nm": 1.89, "refractive_index_at_589_nm_by_polarisation": {"at 31° from a": 1.78, "at 23° from c": 1.9, "at 57° from b": 1.99}, "birefringence_at_long_wavelengths": 0.185, "birefringence_at_589_nm": 0.209, "abbe_number": 18, "onset_of_direct_absorption_at_1_per_μm_eV": 3.05, "onset_above_band_gap_eV": 0.21, "onset_of_direct_absorption_at_10_per_μm_eV": 4.78, "direct_absorption_at_589_nm_per_μm": 0, "efficiency_of_an_ideal_solar_cell_0.5_μm_thick_by_direct_absorption_percent": 3.7}, "structure": {"cell": {"a": 7.349, "b": 9.634, "c": 12.337, "alpha": 85.67, "beta": 73.87, "gamma": 69.6}, "sites": [["Cu", "2i", 0.1626, 0.0887, 0.1516], ["C", "2i", 0.0134, 0.5219, 0.7662], ["C", "2i", 0.0517, 0.2352, 0.484], ["C", "2i", 0.0775, 0.8926, 0.3495], ["C", "2i", 0.0783, 0.1163, 0.5563], ["C", "2i", 0.0797, 0.3699, 0.748], ["C", "2i", 0.0829, 0.5741, 0.843], ["C", "2i", 0.1369, 0.6542, 0.4907], ["C", "2i", 0.1415, 0.7042, 0.9546], ["C", "2i", 0.1815, 0.9152, 0.6522], ["C", "2i", 0.2097, 0.2713, 0.8057], ["C", "2i", 0.2158, 0.474, 0.8994], ["C", "2i", 0.2658, 0.782, 0.3256], ["C", "2i", 0.2801, 0.3214, 0.8832], ["C", "2i", 0.2933, 0.6627, 0.3971], ["C", "2i", 0.3927, 0.5126, 0.0372], ["C", "2i", 0.4024, 0.9285, 0.9266], ["C", "2i", 0.4434, 0.9543, 0.4845], ["N", "2i", 0.0078, 0.0199, 0.2914], ["N", "2i", 0.0392, 0.7172, 0.8798], ["N", "2i", 0.242, 0.9911, 0.5596], ["N", "2i", 0.25, 0.5614, 0.97], ["N", "2i", 0.2866, 0.9734, 0.0142], ["H", "2i", 0.0265, 0.3267, 0.6892], ["H", "2i", 0.0928, 0.4023, 0.2752], ["H", "2i", 0.1717, 0.2419, 0.4115], ["H", "2i", 0.1403, 0.7953, 1.0011], ["H", "2i", 0.1634, 0.5593, 0.5448], ["H", "2i", 0.2547, 0.153, 0.7911], ["H", "2i", 0.282, 0.8129, 0.6753], ["H", "2i", 0.3505, 0.5975, 0.1023], ["H", "2i", 0.3765, 0.2442, 0.9297], ["H", "2i", 0.3849, 0.7901, 0.2533], ["H", "2i", 0.3824, 0.4106, 0.0795], ["H", "2i", 0.4385, 0.5741, 0.38], ["H", "2i", 0.4335, 0.9749, 0.3976], ["H", "2i", 0.4774, 0.1639, 0.5094], ["S", "2i", 0.4302, 0.1345, 0.1939]], "relaxed_in": "r²SCAN+rVV10", "starting_structure": "a measured one from the Crystallography Open Database"}, "ground_state": {"method": "r²SCAN+rVV10", "program": "dft", "energy_above_hull_meV_per_atom": 193, "magnetic_order": "none"}, "notes_on_the_results": {"notes": ["Every transition is moved up by 1.19 eV, which makes the least direct gap 2.84 eV, as in HSE06. That is also its band gap.", "The transition across r²SCAN+rVV10's least direct gap, at Γ, is weak: its Kane energy 2|p|²/m is 0.01 eV, as a mean over polarisations. The first transition at that point whose mean Kane energy is 1 eV or more lies 2.41 eV higher.", "Some polarisation reaches 1 per μm at 3.02 eV, and at 3.62 eV all of them do, a spread of 0.60 eV. The first polarisation lies nearly perpendicular to the bc plane and the last at 10° from b, 90° apart.", "Up to 10 eV, the mean ε₂, smoothed by 0.1 eV, has peaks of 6.4 at 5.6 eV, 3.6 at 6.7 eV, 1.8 at 7.6 eV and 1.6 at 9.0 eV.", "Sunlight (AM1.5G) offers 2.8 mA/cm² above the band gap of 2.84 eV, of which a film 500 nm thick on a mirror, with no reflection at its front, absorbs 1.6. With only the radiative loss of a perfect absorber with that gap, a film's efficiency would be 3.7%."]}, "run_times": {"this_property": ["HSE06 single point with band energies (76 atoms, 12 k-points, bands at 6 k-points): 46 s on 32 vCPUs (AMD EPYC).", "r²SCAN+rVV10 single point with independent-particle optics (76 atoms, 24 k-points, 12-point k-mesh for the optics, 319 bands, k·p interpolation between the k-points): 70 s on 16 vCPUs (AMD EPYC).", "r²SCAN+rVV10 single point with independent-particle optics (76 atoms, 24 k-points, 1 k-point for the optics, 99 empty bands): 57 s on 16 vCPUs (AMD EPYC).", "Together these used 58 vCPU-minutes."]}}